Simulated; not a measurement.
{"formula": "RbGaTe2", "space_group": "I4/mcm", "property": "Bader charges", "method": {"name": "r²SCAN+rVV10, with Bader's analysis of the density", "program": "our DFT code", "known_error": "In our tests on over 100 crystals, our DFT code's and VASP's mean charges of an element differed by 0.01 e in the median, and by about 0.3 e at most, in perchlorates, where our DFT code's match a calculation with all the electrons."}, "notes": ["A Bader charge is not an oxidation state: in a salt it's usually smaller, and in an alloy it also counts how the atoms share the space.", "Our own script averages the atoms' charges, and gives any maximum of the density on a bond between two like atoms of a non-metal or metalloid to those atoms.", "The values leave out spin–orbit coupling.", "The remaining notes are on the crystal's structure and ground state.", "Without spin–orbit coupling, a narrow gap in r²SCAN+rVV10 of a compound of Sb, Te, Hg or Tl can be too wide as well as too narrow.", "With spin–orbit coupling a gap in r²SCAN+rVV10 is usually too narrow, so it needn't be nearer the real one than the gap without."], "structure": {"cell": {"a": 8.746, "c": 7.018}, "sites": [["Rb", "4a", 0, 0, 0.25], ["Ga", "4b", 0, 0.5, 0.25], ["Te", "8h", 0.161, 0.661, 0]], "relaxed_in": "r²SCAN+rVV10", "starting_structure": "a calculated one, made by putting other elements into a structure from the Materials Project or the Crystallography Open Database and relaxing it with the learned potential PET-OMat"}, "values": {"mean_charges_e": {"Rb": 0.78, "Ga": 0.72, "Te": -0.75}, "mean_basin_volumes_Å3": {"Rb": 26.6, "Ga": 17.7, "Te": 45.0}}, "ground_state": {"method": "r²SCAN+rVV10", "program": "our DFT code", "energy_above_hull_meV_per_atom": 0, "magnetic_order": "none"}, "run_times": {"this_property": ["Our DFT code, r²SCAN+rVV10 single point with Bader charges (8 atoms, 192 k-points): 41 s on 4 vCPUs (Intel Xeon)."]}}